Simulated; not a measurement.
{"formula": "Mg2InGe", "space_group": "P2_1/m", "property": "optical response and colour of a metal", "method": {"name": "r²SCAN", "program": "dft", "known_error": "In our tests on 21 metals, its reflectance near 633 nm missed the measured one by 4 percentage points in the median, but by 19 to 28 in copper, TiN and AuAl₂, and in an earlier test by 38 in VN."}, "notes": ["The spectrum is that of independent particles, without local fields or spin–orbit coupling. The free electrons' damping isn't calculated, but taken as 0.1 eV. The transitions between bands are smeared by 0.1 eV, and their lifetimes, which would smooth peaks and dips, are left out.", "A reflectance is a flat surface's at normal incidence, and the colour is that of its mirror reflection in daylight. They and ε are means over polarisations. The film is free-standing and has that mean ε, and the sunlight is AM1.5G. The sphere is far smaller than the wavelength, and a value for a range is a mean over photon energy.", "The lowest plasmon is taken as the first energy at which ε₁ rises through zero with an ε₂ under 2, or under 5 if that zero is sharp. The strongest peak of energy loss can lie far higher. Over 8 eV ε₁ often grazes zero, so the plasmon can be many eV wide, and another zero could have counted. Its energy hasn't been tested against measurement."], "caution": "The crystal's structure or ground state is in some doubt; see the notes after the results.", "values": {"unscreened_plasma_energy_of_free_electrons_eV": 5.18, "least_unscreened_plasma_energy_over_polarisations_eV": 4.64, "polarisation_of_plasmon_and_onset": "in the direction in which the crystal conducts best", "lowest_plasmon_eV": 12.93, "interband_onset_eV": null, "reflectance_percent": {"450 nm": 69, "550 nm": 67, "633 nm": 62, "650 nm": 61}, "permittivity_at_633_nm": {"ε1": 2.5, "ε2": 38}, "interband_ε2": {"0.5 eV": 28, "0.75 eV": 28, "1 eV": 34, "1.25 eV": 37, "1.5 eV": 34, "2 eV": 38, "3 eV": 17, "5 eV": 3.8}, "colour_CIELAB": {"L*": 85, "a*": -2, "b*": -3, "C*": 3}, "sunlight_absorbed_by_an_opaque_piece_percent": 35, "daylight_through_a_10_nm_film_percent": 10, "width_of_hyperbolic_range_eV": 0.0, "absorption_of_a_small_sphere_in_water_um2_per_um3": {"400 to 700 nm": 8.8, "700 to 1350 nm": 3.9}, "mean_interband_ε2_from_800_to_2500_nm": 33}, "structure": {"cell": {"a": 5.884, "b": 4.137, "c": 7.231, "beta": 102.74}, "sites": [["Mg", "2e", 0.1004, 0.25, 0.3805], ["Mg", "2e", 0.7369, 0.25, 0.9262], ["In", "2e", 0.5735, 0.25, 0.3441], ["Ge", "2e", 0.1828, 0.25, 0.8031]], "relaxed_in": "r²SCAN", "starting_structure": "a guess, made by putting other elements into a known structure and scaling its cell"}, "ground_state": {"method": "r²SCAN", "program": "dft", "energy_above_hull_meV_per_atom": 143, "magnetic_order": "none"}, "notes_on_the_results": {"notes": ["The free electrons' plasma energy is 5.18 eV (5.5 along b, 5.4 nearly perpendicular to the ab plane and 4.6 at 10° from a). The plasmon is given for light polarised in the direction in which the crystal conducts best. That polarisation's ε₁ first rises through zero at 0.88 eV, but with an ε₂ of 28 that is too damped to count as a plasmon. The lowest zero that is sharp, or has little loss, is the plasmon at 12.93 eV.", "Up to 8 eV, the mean ε₂ of the transitions between bands has a local peak of 39 at 2.1 eV. For light polarised in the direction in which the crystal conducts best, the ε₂ of the transitions between bands is already over 1 at 0.3 eV, the lowest energy that is looked at, so no onset is given. A clear window, in which it stays under 1 just above the plasmon, is looked for only where the plasmon lies under 5 eV.", "At 633 nm, by axis, ε is −1.1 + 46i at 23° from a, 0.91 + 25i at 36° from c and 7.7 + 43i along b. Depending on the polarisation, the reflectance runs from 56 to 67%, a contrast of 11 points.", "The absorption of a small sphere of it in water has no strong, clear peak between 0.5 and 5 eV, but rises to 71 μm² per μm³ by 5 eV. The sphere's plasmon needs ε₁ near −3.5 and a small ε₂.", "From 1.17 eV to 1.90 eV, ε₁ is negative for one polarisation and positive for another, and that is the widest of several such stretches. But to count as hyperbolic it has to be larger in size than ε₂ in both, and no such range is 0.05 eV wide. Within that stretch it comes nearest at 1.40 eV, where ε is −8.7 + 33i at 51° from c and 9.8 + 37i along b.", "The remaining notes are on the crystal's structure and ground state.", "The crystal's relaxation moved far from the starting structure."]}, "run_times": {"this_property": ["r²SCAN single point with independent-particle optics (8 atoms, 336 k-points, 168-point k-mesh for the optics, 100 bands, k·p interpolation between the k-points): 78 s on 4 vCPUs (AMD EPYC)."]}}